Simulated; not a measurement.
{"molecule": "GaI", "what": "The cross section and rate for the ionisation of gallium monoiodide by electrons, with its polarisability, in the gas", "formula": "GaI", "about": "Each species is calculated as one molecule in vacuum, in its lowest form found. Molecules are chosen to fill series, and some have never been made.", "series": ["The ions of MI, in the gas", "The ions of GaX, in the gas", "The ions of GaHₙI, in the gas", "The ions of GaMeₙI, in the gas", "The ions of GaFₙI, in the gas", "The ions of GaClₙI, in the gas", "The ions of GaBrₙI, in the gas", "The ions of GaIₙ, in the gas"], "method": {"structure": "The lowest form found of the neutral, a singlet, from starts that the learned potential OrbMol-v2 proposed. It was relaxed in ωB97X-D3(BJ), in PySCF.", "cross_section": "The binary-encounter-Bethe (BEB) model of Kim and Rudd (Phys. Rev. A 50, 3954), a formula with no fitted constant, on the binding and kinetic energies of Hartree–Fock orbitals from PySCF 2.15.1. Those are in def2-TZVP. The level with the largest share (95%) of the orbital that ωB97X-D3(BJ)'s ion lacks is moved to ωB97M-V's vertical ionisation energy, as is any that lies above that, and the others keep Hartree–Fock's energies, which are often too deep. The rates depend strongly on those levels, so they're rougher than the peak. It's the total over all the ions that a collision gives, but leaves out excitation followed by autoionisation. Orbitals of like energies are listed together. Atoms beyond Ne have that basis uncontracted, and SBKJC core potentials, after Huo and Kim (Chem. Phys. Lett. 319, 576). Ionisation from those cores is left out.", "on_G₀W₀'s_levels": "The same sum, on ωB97X-D3(BJ)'s orbitals in that basis, with their binding energies from PySCF's G₀W₀ (density-fitted, by analytic continuation), and with no level moved. Each estimates a band of the photoelectron spectrum, without spin–orbit coupling, though beyond about 20 eV a real band often breaks up into satellites. Levels that DFT puts deeper than 40 eV only keep DFT's energies, and are marked so. A level's make-up is Löwdin's, in the free atoms' orbitals.", "dipole_and_polarisability": "ωB97M-V without its VV10 term, in PySCF, with all electrons in x2c-TZVPPall and diffuse functions. The polarisability is the electronic part alone, from the dipole in small static fields."}, "checks_against_measurements": ["On 13 measured peak cross sections of main-group molecules (etchants, CO2 and halides of Si, Ga, Ge and Sn), BEB on Hartree–Fock's levels is off by a mean of 1.54 Å² (20.6%), and it misses the limits that were set beforehand (20% in values, 50% in their differences, and 85% of those with the right sign). Its mean signed error is -9.8%, and its largest is 3.71 Å². Its differences between related molecules are 38% off, and 10 of the 11 that are clearly not zero have the right sign. On those 13, BEB on G₀W₀'s levels is off by 22.7%, and misses the limits too. On 7 more (alcohols, oxides of nitrogen and C2H2), which are too few to judge, the two are off by 12.5% and 20.6%, or 16.1% and 19.5% with a rough value for SiMe4.", "The rates, and the cross sections away from the peak, aren't checked.", "On 240 measured photoelectron bands up to 20 eV, of 50 small closed-shell molecules with no metal (matched in order), G₀W₀ is off by a mean of 0.24 eV (1.6%) and at most 1.0 eV, which passes the limit of 3% that was set beforehand. On 58 measured first bands of closed shells, many with heavy atoms, G₀W₀ is off by a mean of 0.15 eV (1.3%) and at most 0.5 eV, which passes the limit of 3% that was set beforehand. Radicals' aren't checked.", "On 16 measured polarisabilities (of hydrides, halides, three metallocenes and OsO4), ωB97M-V is off by a mean of 0.31 Å³ (3.6%), which passes the limit of 6% that was set beforehand, as do its trends. It had no case like this one, so this counts as unchecked."], "vertical_ionisation_energy_eV": {"ωB97M-V": 9.01, "PBE0-D3(BJ)": 8.98, "r²SCAN-D4": 9.03, "B2GP-PLYP-D3(BJ)": 8.98, "CCSD(T)": 9.04}, "Hartree–Fock_orbitals_[binding_eV,kinetic_eV,electrons]": [[8.9, 17.5, 2, "moved to the ionisation energy"], [10.0, 12.8, 4], [13.7, 16.2, 2], [23.7, 12.3, 2], [32.6, 352.6, 10], [123.8, 166.7, 6], [179.9, 88.7, 2]], "BEB_cross_section_Å²": {"10 eV": 0.242, "12 eV": 1.56, "15 eV": 3.37, "20 eV": 5.66, "30 eV": 7.93, "50 eV": 9.05, "70 eV": 8.84, "100 eV": 8.08, "200 eV": 5.99, "500 eV": 3.48, "1000 eV": 2.14}, "its_peak": {"eV": 53, "Å²": 9.06}, "BEB_rate_coefficient_for_Maxwellian_electrons_m³_per_s": {"kT = 2 eV": {"value": 6.7e-16, "with_the_methods'_highest_and_lowest_ionisation_energies": [6.6e-16, 6.8e-16]}, "kT = 3 eV": {"value": 4.4e-15, "with_the_methods'_highest_and_lowest_ionisation_energies": [4.3e-15, 4.4e-15]}, "kT = 5 eV": {"value": 2.2e-14, "with_the_methods'_highest_and_lowest_ionisation_energies": [2.2e-14, 2.2e-14]}, "kT = 10 eV": {"value": 8.8e-14, "with_the_methods'_highest_and_lowest_ionisation_energies": [8.8e-14, 8.8e-14]}}, "on_G₀W₀'s_levels": {"G₀W₀_levels_[binding_eV,kinetic_eV,electrons,make-up]": [[9.1, 19.0, 2, "47% I 5p, 29% Ga 4s"], [9.7, 13.3, 4, "93% I 5p"], [13.3, 17.8, 2, "60% Ga 4s, 33% I 5p"], [20.5, 17.0, 2, "85% I 5s"], [27.0, 353.8, 10, "100% Ga 3d"], [105.8, 165.6, 6, "100% Ga 3p", "DFT's"], [156.7, 88.0, 2, "100% Ga 3s", "DFT's"]], "BEB_cross_section_Å²": {"10 eV": 0.355, "12 eV": 1.71, "15 eV": 3.58, "20 eV": 5.89, "30 eV": 8.32, "50 eV": 9.53, "70 eV": 9.32, "100 eV": 8.54, "200 eV": 6.39, "500 eV": 3.75, "1000 eV": 2.32}, "its_peak": {"eV": 53, "Å²": 9.54}, "BEB_rate_coefficient_for_Maxwellian_electrons_m³_per_s": {"kT = 2 eV": 7.3e-16, "kT = 3 eV": 4.7e-15, "kT = 5 eV": 2.3e-14, "kT = 10 eV": 9.3e-14}, "agreement": "Its first level, at 9.06 eV, is 1% below ωB97M-V's vertical ionisation energy without its spin–orbit shift. Its peak is 5% above that on Hartree–Fock's levels, and its rate at kT = 3 eV is 7% above theirs."}, "in_ωB97M-V": {"dipole_moment_D": 2.59, "mean_polarisability_Å³": 10.7}, "atoms_in_ωB97X-D3(BJ)_Å": "Ga 0.000 0.000 0.000; I -2.098 0.677 1.267", "run_times": ["ωB97X-D3(BJ) relaxations of a neutral species, with its vibrations, and its single points in four functionals and with spin–orbit coupling, and its ions at that structure, its Hartree–Fock orbitals and its dipole in small fields, in PySCF (2 atoms): 92 s on 4 vCPUs (AMD EPYC).", "ωB97X-D3(BJ) single points of a neutral and its cation, with the neutral's Hartree–Fock orbitals and G0W0 levels, in PySCF (2 atoms): 24 s on 4 vCPUs (AMD EPYC)."]}